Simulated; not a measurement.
{"material": "amorphous SiO₂/largely crystalline HfO₂ with an oxide layer of 50% Ce and 50% Te", "family": "dipole layers between amorphous silica and largely crystalline hafnia", "design": {"dopant": "Ce", "codopant": "Te", "share": 50}, "added_cations_1e14_per_cm2": {"Ce": 3.63, "Te": 3.63}, "method": "Learned potentials made this structure. NEP89 quenched the two films, and PET-MAD relaxed them, and then, with every mass set to 25 u, melted the middle of the stack at 5000 K, held it at 3200 K for 4.5 ps, cooled it to 1400 K in 9 ps and then to 100 K, and relaxed it. r²SCAN at 500 eV (PAW, Γ point, dipole correction) then relaxed it for up to 12 steps, towards 0.12 eV/Å. Atoms tagged 0 stayed where the potentials put them, and those tagged 2 moved as one body. The undoped stacks' and crystalline oxides' values were calculated beforehand in the DFT code, with the same PAW files. A threshold shift is the vacuum step of a blank, which is the same stack with a layer of HfO₂, less this stack's.", "check_against_measurements": "This method missed its check: for six elements, differences between mean shifts were 0.32 V off, where 0.25 was allowed and predicting no change gives 0.44. That supports a large change's direction, and not its size. The other quantities are unchecked. No measured shift was compared for Ce. No measured shift was compared for Te.", "limits": "There is no silicon channel, gate metal or fixed charge, and the layer was put at the interface by hand. The potentials have no explicit long-range electrostatics. PET-MAD's energies favour large dipoles more than r²SCAN's do, so it probably exaggerates differences between layers. The slab's free faces can set its gap. The melt's height is fixed by an assumed volume for each oxide, which the added thickness mostly repeats.", "note": "This is one small glass. Its step scatters from glass to glass by 0.6 to 1.2 V, depending on the layer, so only the mean of many is a prediction. A state's shares are as the DFT code divides it among the atoms, and another division would give other shares.", "zero_of_the_shifts": "The blank only adds HfO₂ to HfO₂, which should shift nothing, yet its vacuum step lies 0.26 ± 0.05 V from that of the stack with no layer, for an unknown cause. So the zero of these shifts is unsure by about that much, and those from the blank were mostly more negative than the measured ones.", "threshold_shift_of_all_cells_V": {"mean": -0.607, "standard_error": 0.07, "cells": 121, "mean_from_the_stack_with_no_layer": -0.352}, "r2SCAN": {"vacuum_step_hafnia_less_silica_eV": -1.046, "slab_gap_eV": 1.379, "highest_filled_state_shares": {"O": 0.95, "Si": 0.0, "Hf": 0.05, "Te": 0.0, "Ce": 0.0}, "lowest_empty_state_shares": {"O": 0.05, "Si": 0.0, "Hf": 0.0, "Te": 0.0, "Ce": 0.94}, "threshold_shift_V": -0.65, "largest_force_left_eV_per_angstrom": 0.111, "dopants": {"Ce": {"effective_coordination_number": 5.43, "oxygen_bond_angstrom": 2.238, "share_of_its_oxygens_on_Si": 0.6, "share_of_its_oxygens_on_Hf": 0.2}, "Te": {"effective_coordination_number": 3.15, "oxygen_bond_angstrom": 1.903, "share_of_its_oxygens_on_Si": 0.38, "share_of_its_oxygens_on_Hf": 0.23}}, "Si_O_Si_bridges": 37, "oxygens_on_one_Si": 22, "O_O_bonds": 0}, "structure_from_the_learned_potentials": {"cell_angstrom": [10.5, 10.5, 30.0], "elements": "O O O O O Si Si O O O O O O O Si O O Si O O O Si Si Si Si O O Si O O O Si O Si O O O O O O O Si O O O Si O Si O O Si Si O O Si O Si O O Si Si O O O Si O Si O O Si O Si O O O O Hf Hf O Hf Hf O O O O O O O O Hf O O Hf Hf O Hf O Hf Hf O O O Hf O Hf Hf O Hf O Hf O O O O Hf O Hf Hf O Hf O Hf O Hf O O O O O O O O O O O O O O O Hf Hf Hf O O Te Ce Ce O O O Te O Ce Ce O O O O O O O Te Te O O O O O", "tags": "000100001100000111100001011101001111100100100110101111101101001110011110211212212211111222212122211111211222112122121222111211122212112221212112111111111111111111111111", "positions_angstrom": [[8.595, 2.858, 5.32], [7.49, 2.323, 7.63], [4.572, 2.184, 7.915], [3.111, 0.116, 13.308], [8.938, 7.068, 8.572], [7.246, 3.088, 6.221], [4.482, 1.883, 6.325], [7.182, 4.684, 6.504], [7.661, 3.623, 12.11], [4.661, 0.113, 9.76], [0.291, 10.341, 7.985], [3.583, 8.041, 5.868], [9.866, 8.601, 6.278], [5.073, 6.066, 6.432], [10.054, 2.414, 5.922], [1.698, 4.594, 19.218], [7.491, 4.425, 18.747], [4.072, 1.605, 9.348], [9.994, 8.181, 19.128], [5.875, 2.416, 5.641], [7.478, 7.368, 6.47], [3.532, 6.531, 6.472], [8.811, 2.454, 8.552], [1.674, 10.1, 13.856], [6.568, 6.095, 7.007], [8.841, 3.601, 9.672], [2.518, 1.038, 9.302], [8.499, 3.814, 17.558], [2.935, 6.519, 7.993], [10.222, 4.349, 11.876], [10.207, 0.818, 5.584], [3.209, 9.513, 6.456], [2.346, 3.674, 12.108], [1.128, 4.617, 12.707], [4.395, 10.011, 16.08], [0.359, 0.031, 12.932], [8.981, 1.125, 9.465], [2.65, 5.409, 5.658], [6.499, 6.269, 8.628], [3.434, 4.956, 10.035], [4.184, 0.282, 6.08], [2.167, 3.931, 6.2], [1.08, 5.965, 9.691], [8.343, 9.506, 8.097], [10.048, 2.59, 7.532], [7.707, 6.752, 9.612], [4.29, 2.616, 10.548], [9.527, 10.202, 8.994], [7.434, 8.1, 10.501], [0.786, 3.398, 5.496], [6.191, 3.575, 12.813], [3.547, 9.025, 17.082], [9.779, 9.337, 10.345], [1.637, 8.481, 13.986], [9.742, 6.172, 17.165], [2.064, 4.099, 7.834], [3.133, 10.003, 9.5], [7.175, 0.66, 14.921], [1.741, 9.798, 5.86], [8.774, 4.293, 11.133], [8.673, 8.107, 7.302], [3.147, 9.31, 8.058], [2.466, 9.039, 10.576], [9.602, 7.613, 12.119], [8.648, 8.683, 11.417], [3.262, 2.797, 5.795], [2.335, 5.307, 8.905], [0.819, 6.443, 17.016], [9.679, 3.312, 18.551], [3.721, 3.943, 11.255], [5.001, 4.46, 12.117], [0.245, 10.005, 6.394], [3.965, 2.706, 24.613], [4.998, 1.083, 19.006], [9.931, 2.117, 15.714], [1.524, 2.706, 24.674], [8.968, 0.905, 20.534], [2.673, 4.455, 24.248], [9.173, 7.955, 22.659], [0.854, 9.72, 19.025], [0.084, 6.204, 23.149], [9.214, 9.71, 24.61], [2.47, 6.245, 21.026], [5.124, 6.141, 21.077], [9.325, 9.886, 15.109], [4.857, 9.696, 20.932], [7.832, 2.747, 20.697], [9.213, 2.709, 24.612], [6.772, 2.707, 24.667], [2.672, 0.955, 24.247], [6.453, 0.957, 22.848], [7.709, 5.983, 20.714], [7.919, 4.456, 24.241], [3.54, 4.659, 20.458], [1.523, 9.703, 24.672], [0.086, 2.707, 23.143], [9.176, 0.963, 22.656], [1.108, 2.594, 19.252], [3.771, 1.12, 20.602], [7.737, 9.745, 20.747], [9.605, 5.818, 18.744], [2.023, 9.436, 17.443], [2.672, 7.954, 24.249], [2.67, 2.837, 20.634], [1.042, 6.499, 19.494], [5.334, 6.207, 23.139], [6.448, 4.457, 22.85], [7.92, 7.956, 24.241], [3.465, 7.613, 16.247], [6.306, 2.636, 19.358], [3.925, 0.957, 22.662], [2.011, 8.309, 19.891], [6.772, 6.208, 24.665], [3.966, 9.709, 24.619], [8.622, 7.867, 20.59], [3.924, 7.961, 22.662], [3.831, 7.789, 20.451], [7.922, 0.957, 24.239], [1.201, 0.956, 22.858], [0.088, 9.704, 23.143], [10.278, 6.185, 21.04], [9.001, 4.458, 20.435], [10.376, 2.682, 20.944], [5.335, 2.707, 23.14], [4.053, 6.415, 18.991], [7.452, 2.707, 17.018], [5.004, 4.151, 19.01], [1.199, 4.458, 22.862], [1.525, 6.204, 24.68], [3.968, 6.207, 24.616], [10.366, 9.917, 21.018], [6.773, 9.708, 24.667], [6.376, 4.256, 14.318], [2.063, 0.72, 19.661], [9.17, 4.463, 22.657], [3.921, 4.461, 22.659], [9.214, 6.206, 24.621], [4.356, 2.48, 15.451], [1.201, 7.951, 22.86], [6.191, 9.807, 19.24], [5.334, 9.708, 23.144], [6.096, 5.98, 19.208], [6.786, 7.876, 19.48], [6.45, 7.958, 22.85], [5.091, 4.173, 15.758], [2.072, 6.613, 15.045], [4.963, 0.638, 14.34], [9.005, 4.886, 16.459], [3.723, 5.141, 14.946], [1.484, 0.396, 15.299], [7.126, 7.852, 16.149], [6.378, 6.487, 17.149], [8.485, 0.723, 16.762], [1.032, 7.578, 11.137], [1.724, 2.4, 17.313], [8.951, 7.47, 16.527], [0.91, 4.602, 14.304], [8.152, 5.725, 10.747], [8.026, 9.759, 12.465], [10.072, 0.782, 18.716], [5.729, 2.048, 12.934], [1.316, 2.312, 15.503], [9.005, 0.495, 13.616], [1.748, 6.135, 12.541], [7.496, 0.898, 18.918], [5.179, 2.614, 21.054], [4.416, 8.928, 18.495], [7.113, 9.355, 17.3]]}, "structure_after_r2SCAN": {"cell_angstrom": [10.5, 10.5, 30.0], "elements": "O O O O O Si Si O O O O O O O Si O O Si O O O Si Si Si Si O O Si O O O Si O Si O O O O O O O Si O O O Si O Si O O Si Si O O Si O Si O O Si Si O O O Si O Si O O Si O Si O O O O Hf Hf O Hf Hf O O O O O O O O Hf O O Hf Hf O Hf O Hf Hf O O O Hf O Hf Hf O Hf O Hf O O O O Hf O Hf Hf O Hf O Hf O Hf O O O O O O O O O O O O O O O Hf Hf Hf O O Te Ce Ce O O O Te O Ce Ce O O O O O O O Te Te O O O O O", "tags": "000100001100000111100001011101001111100100100110101111101101001110011110211212212211111222212122211111211222112122121222111211122212112221212112111111111111111111111111", "positions_angstrom": [[8.595, 2.858, 5.32], [7.49, 2.323, 7.63], [4.572, 2.184, 7.915], [3.29, 0.035, 13.129], [8.938, 7.068, 8.572], [7.246, 3.088, 6.221], [4.482, 1.883, 6.325], [7.182, 4.684, 6.504], [7.691, 3.623, 12.098], [4.754, 0.072, 9.692], [0.291, 10.341, 7.985], [3.583, 8.041, 5.868], [9.866, 8.601, 6.278], [5.073, 6.066, 6.432], [10.054, 2.414, 5.922], [1.866, 4.269, 19.03], [7.637, 4.105, 18.553], [4.142, 1.567, 9.344], [10.146, 7.854, 18.948], [5.875, 2.416, 5.641], [7.478, 7.368, 6.47], [3.532, 6.531, 6.472], [8.811, 2.454, 8.552], [1.855, 9.959, 13.634], [6.568, 6.095, 7.007], [8.828, 3.616, 9.64], [2.588, 1.005, 9.378], [8.656, 3.514, 17.368], [2.935, 6.519, 7.993], [10.257, 4.269, 11.812], [10.207, 0.818, 5.584], [3.209, 9.513, 6.456], [2.381, 3.534, 12.01], [1.174, 4.48, 12.617], [4.57, 9.742, 15.892], [0.519, -0.105, 12.77], [8.985, 1.125, 9.472], [2.65, 5.409, 5.658], [6.499, 6.269, 8.628], [3.461, 4.9, 9.998], [4.184, 0.282, 6.08], [2.167, 3.931, 6.2], [1.13, 5.99, 9.746], [8.343, 9.506, 8.097], [10.048, 2.59, 7.532], [7.717, 6.733, 9.606], [4.425, 2.586, 10.52], [9.527, 10.202, 8.994], [7.445, 8.074, 10.501], [0.786, 3.398, 5.496], [6.223, 3.525, 12.79], [3.726, 8.742, 16.875], [9.815, 9.298, 10.31], [1.858, 8.329, 13.662], [9.884, 5.879, 17.004], [2.064, 4.099, 7.834], [3.214, 9.972, 9.509], [7.388, 0.5, 14.734], [1.741, 9.798, 5.86], [8.791, 4.279, 11.108], [8.673, 8.107, 7.302], [3.147, 9.31, 8.058], [2.599, 8.981, 10.592], [9.634, 7.578, 12.109], [8.694, 8.64, 11.371], [3.262, 2.797, 5.795], [2.335, 5.307, 8.905], [0.967, 6.162, 16.876], [9.831, 2.977, 18.35], [3.774, 3.884, 11.205], [5.016, 4.415, 12.118], [0.245, 10.005, 6.394], [4.108, 2.369, 24.423], [5.16, 0.755, 18.82], [10.13, 1.864, 15.575], [1.667, 2.368, 24.483], [9.123, 0.568, 20.358], [2.816, 4.118, 24.058], [9.316, 7.618, 22.469], [1.021, 9.378, 18.833], [0.228, 5.867, 22.959], [9.357, 9.373, 24.419], [2.624, 5.921, 20.835], [5.273, 5.818, 20.88], [9.484, 9.705, 14.935], [5.01, 9.359, 20.735], [7.984, 2.418, 20.516], [9.356, 2.372, 24.422], [6.915, 2.37, 24.476], [2.815, 0.618, 24.057], [6.596, 0.62, 22.658], [7.85, 5.651, 20.534], [8.062, 4.12, 24.05], [3.695, 4.33, 20.281], [1.667, 9.366, 24.482], [0.23, 2.37, 22.953], [9.319, 0.626, 22.465], [1.274, 2.278, 19.081], [3.923, 0.775, 20.41], [7.89, 9.416, 20.555], [9.743, 5.492, 18.57], [2.182, 9.096, 17.226], [2.815, 7.617, 24.059], [2.834, 2.5, 20.438], [1.195, 6.166, 19.318], [5.478, 5.87, 22.949], [6.592, 4.12, 22.659], [8.063, 7.619, 24.051], [3.676, 7.338, 16.009], [6.455, 2.309, 19.19], [4.068, 0.62, 22.471], [2.172, 7.975, 19.68], [6.916, 5.87, 24.475], [4.109, 9.372, 24.429], [8.77, 7.528, 20.409], [4.067, 7.624, 22.472], [3.985, 7.459, 20.267], [8.065, 0.62, 24.049], [1.344, 0.619, 22.667], [0.231, 9.368, 22.952], [10.425, 5.849, 20.851], [9.141, 4.131, 20.263], [10.53, 2.344, 20.746], [5.478, 2.37, 22.95], [4.228, 6.104, 18.786], [7.629, 2.4, 16.808], [5.16, 3.825, 18.846], [1.342, 4.12, 22.672], [1.669, 5.867, 24.49], [4.111, 5.87, 24.426], [10.529, 9.593, 20.819], [6.916, 9.371, 24.477], [6.378, 4.163, 14.312], [2.208, 0.387, 19.472], [9.313, 4.126, 22.466], [4.065, 4.124, 22.469], [9.357, 5.869, 24.43], [4.508, 2.218, 15.411], [1.344, 7.614, 22.67], [6.353, 9.476, 19.042], [5.477, 9.371, 22.953], [6.253, 5.67, 19.006], [6.964, 7.55, 19.276], [6.594, 7.621, 22.66], [5.105, 3.954, 15.735], [2.165, 6.404, 14.898], [5.147, 0.459, 14.193], [9.154, 4.605, 16.279], [3.665, 4.776, 14.909], [1.69, 0.162, 15.131], [7.306, 7.564, 15.942], [6.552, 6.211, 16.942], [8.697, 0.448, 16.664], [1.128, 7.6, 11.251], [1.915, 2.094, 17.144], [9.116, 7.191, 16.363], [0.969, 4.45, 14.218], [8.18, 5.719, 10.745], [8.094, 9.746, 12.388], [10.223, 0.437, 18.51], [5.818, 1.978, 12.859], [1.502, 2.053, 15.348], [9.125, 0.419, 13.53], [1.829, 5.98, 12.497], [7.659, 0.58, 18.736], [5.33, 2.268, 20.867], [4.58, 8.618, 18.286], [7.272, 9.063, 17.088]]}, "run_times": ["melt and quench of 2 cells with the learned potential PET-MAD, 64 runs (168 atoms): 3,313 to 7,117 s each on 4 vCPUs (AMD EPYC).", "r²SCAN relaxation, 127 runs (168 atoms): 425 to 18,325 s each on 16 vCPUs (AMD EPYC, Intel Xeon).", "HSE06 single point, 4 runs (168 atoms): 764 to 3,109 s each on 16 vCPUs (AMD EPYC, Intel Xeon)."]}